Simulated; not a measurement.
{"formula": "K2NaNbSe4", "space_group": "I-42m", "property": "effective masses", "method": {"name": "r²SCAN+rVV10 without spin–orbit coupling or phonons, as the bare bands' conductivity masses, averaged over each edge's carriers at 300 K", "program": "The DFT code and BoltzTraP2 26.3.1", "known_error": "In our tests against HSE06 with spin–orbit coupling, r²SCAN's mean masses were 8% off for the electrons of 12 semiconductors and 13% off for the holes of nine, which were mostly too light."}, "notes": ["A carrier's mass is the harmonic mean over directions.", "The distance to the next band is the least at one k-point, among the states within 0.1 eV of the edge.", "Spin–orbit coupling splits a degenerate valence top, and can make the holes' density-of-states mass lighter.", "Coordinates of k are in the reciprocal axes of the conventional cell.", "The remaining notes are on the crystal's structure and ground state.", "The gap in r²SCAN+rVV10 is typically 20 to 30% too narrow, by our tests."], "structure": {"cell": {"a": 7.996, "c": 7.262}, "sites": [["K", "4c", 0, 0.5, 0], ["Na", "2a", 0, 0, 0], ["Nb", "2b", 0, 0, 0.5], ["Se", "8i", 0.1721, 0.1721, 0.3029]], "relaxed_in": "r²SCAN+rVV10", "starting_structure": "a calculated one from the Alexandria database"}, "values": {"electron_mass_mₑ": 1.0, "electron_masses_by_direction_mₑ": {"in the ab plane": 0.97, "along c": 1.1}, "electron_density_of_states_mass_mₑ": 0.97, "effective_density_of_conduction_states_at_300_K_per_cm3": 2.4e+19, "conduction_bottom_at": "zone-boundary point k = (1, 0, 0)", "distance_to_the_next_conduction_band_eV": 0.05, "hole_mass_mₑ": 0.97, "hole_masses_by_direction_mₑ": {"in the ab plane": 0.79, "along c": 1.8}, "hole_density_of_states_mass_mₑ": 1.8, "effective_density_of_valence_states_at_300_K_per_cm3": 6.2e+19, "valence_top_at": "zone-boundary point k = (1, 0, 0)", "distance_to_the_next_valence_band_eV": 0.0}, "ground_state": {"method": "r²SCAN+rVV10", "program": "dft", "energy_above_hull_meV_per_atom": 17, "magnetic_order": "none"}, "notes_on_the_results": {"notes": ["Two bands meet at the valence top, to within 5 meV."]}, "run_times": {"this_property": ["r²SCAN+rVV10 single point with band energies, 2 runs (8 atoms, 45 k-points): 8 s (bands at 30 k-points) and 25 s (bands at 78 k-points) on 4 vCPUs.", "r²SCAN+rVV10 single point with band energies, 4 runs (8 atoms, 45 k-points): from 7 s (bands at 118 k-points) to 25 s (bands at 190 k-points) on 16 vCPUs, summing to 69 s.", "BoltzTraP2, band interpolation and Boltzmann transport (8 atoms, 5 bands, 392 irreducible k-points): 9 s on 4 vCPUs (Intel Xeon).", "Together these used 21 vCPU-minutes."]}}